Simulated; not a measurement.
{"formula": "Rb2SnBr6", "space_group": "Fm-3m", "property": "an insulator's band gap by Slater's half-occupation idea, a semilocal stand-in for GW", "method": {"name": "the DFT-1/2 method, starting from the crystal as relaxed in r²SCAN+rVV10", "program": "VASP 6.6.1; Quantum ESPRESSO 7.5 for the free atoms' tabulated potentials", "run_in": "PBEsol-1/2", "in_general": "Ferreira, Marques and Teles's method (2008) adds to PBEsol the change in an atom's potential on losing half an electron, cut off to give the widest gap. It is self-consistent, without spin–orbit coupling. Quantum ESPRESSO's atomic code gives that change in the potential, and VASP the levels. Our own scripts trim the change, add it to the PAW data, choose the shells and radii, and find the band edges.", "caveats": ["Its base functional and its rule for d shells were kept here partly because the alternatives overshot measured gaps further, and this crystal may have been among those compared."]}, "values": {"band_gap_in_PBEsol-1/2_in_eV": 2.19, "excess_of_the_least_direct_gap_over_the_band_gap_in_PBEsol-1/2_in_eV": 0}, "structure": {"cell": {"a": 10.588}, "sites": [["Rb", "8c", 0.25, 0.25, 0.25], ["Sn", "4a", 0, 0, 0], ["Br", "24e", 0.2468, 0, 0]], "relaxed_in": "r²SCAN+rVV10", "starting_structure": "a calculated one from the Materials Project"}, "notes_on_the_results": {"notes": ["Band gap in PBEsol-1/2, by VASP, on the structure that r²SCAN+rVV10 gave: 2.19 eV, direct, at Γ.", "In plain PBEsol, the valence top's projection on the atoms' orbitals is 100% Br p. Half an electron was taken from Br 4p.", "The radius was scanned on a coarser k-mesh, where plain PBEsol gives a gap of 1.09 eV. With Br 4p's potential cut off at 1.58, 1.85 and 2.16 Å, the gap is 2.00, 2.18 and 2.05 eV, so 1.87 Å was taken, at the peak of a curve through those.", "With the correction, the projection is 100% Br p at the valence top, and 50% Sn s and 42% Br p at the conduction bottom.", "Band gap in r²SCAN+rVV10 itself, by our DFT code in the ground state: 1.55 eV, direct, at Γ."]}, "run_times": {"this_calculation": ["VASP, PBEsol-1/2 ground state and band-edge search, with the coarser runs that choose the correction (9 atoms, 3×3×3 k-mesh): 87 s on 16 vCPUs (AMD EPYC)."]}}